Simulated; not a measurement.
{"material": "amorphous SiO₂/largely crystalline HfO₂ with an oxide layer of 50% B and 50% Mg", "family": "dipole layers between amorphous silica and largely crystalline hafnia", "design": {"dopant": "Mg", "codopant": "B", "share": 50}, "added_cations_1e14_per_cm2": {"B": 3.63, "Mg": 3.63}, "method": "Learned potentials made this structure. NEP89 quenched the two films, and PET-MAD relaxed them, and then, with every mass set to 25 u, melted the middle of the stack at 5000 K, held it at 3200 K for 4.5 ps, cooled it to 1400 K in 9 ps and then to 100 K, and relaxed it. r²SCAN at 500 eV (PAW, Γ point, dipole correction) then relaxed it for up to 12 steps, towards 0.12 eV/Å. Atoms tagged 0 stayed where the potentials put them, and those tagged 2 moved as one body. The undoped stacks' and crystalline oxides' values were calculated beforehand in the DFT code, with the same PAW files. A threshold shift is the vacuum step of a blank, which is the same stack with a layer of HfO₂, less this stack's.", "check_against_measurements": "This method missed its check: for six elements, differences between mean shifts were 0.32 V off, where 0.25 was allowed and predicting no change gives 0.44. That supports a large change's direction, and not its size. The other quantities are unchecked.", "limits": "There is no silicon channel, gate metal or fixed charge, and the layer was put at the interface by hand. The potentials have no explicit long-range electrostatics. PET-MAD's energies favour large dipoles more than r²SCAN's do, so it probably exaggerates differences between layers. The slab's free faces can set its gap. The melt's height is fixed by an assumed volume for each oxide, which the added thickness mostly repeats.", "note": "This is one small glass. Its step scatters from glass to glass by 0.6 to 1.2 V, depending on the layer, so only the mean of many is a prediction. A state's shares are as the DFT code divides it among the atoms, and another division would give other shares.", "zero_of_the_shifts": "The blank only adds HfO₂ to HfO₂, which should shift nothing, yet its vacuum step lies 0.26 ± 0.05 V from that of the stack with no layer, for an unknown cause. So the zero of these shifts is unsure by about that much, and those from the blank were mostly more negative than the measured ones. This layer's mean shift is negative from the blank and positive from the stack with no layer, so the calculation doesn't show which way it moves a threshold.", "threshold_shift_of_all_cells_V": {"mean": -0.23, "standard_error": 0.079, "cells": 127, "mean_from_the_stack_with_no_layer": 0.039}, "r2SCAN": {"vacuum_step_hafnia_less_silica_eV": -2.304, "slab_gap_eV": 3.489, "highest_filled_state_shares": {"Si": 0.0, "O": 0.91, "Hf": 0.02, "B": 0.03, "Mg": 0.03}, "lowest_empty_state_shares": {"Si": 0.0, "O": 0.44, "Hf": 0.56, "B": 0.0, "Mg": 0.0}, "threshold_shift_V": 0.525, "largest_force_left_eV_per_angstrom": 0.075, "dopants": {"B": {"effective_coordination_number": 3.17, "oxygen_bond_angstrom": 1.395, "share_of_its_oxygens_on_Si": 0.0, "share_of_its_oxygens_on_Hf": 0.92}, "Mg": {"effective_coordination_number": 4.48, "oxygen_bond_angstrom": 2.015, "share_of_its_oxygens_on_Si": 0.11, "share_of_its_oxygens_on_Hf": 0.89}}, "Si_O_Si_bridges": 46, "oxygens_on_one_Si": 4, "O_O_bonds": 0}, "structure_from_the_learned_potentials": {"cell_angstrom": [10.5, 10.5, 28.0], "elements": "Si O O Si O O O O O O O O O O Si O O O O Si O Si O Si O O O Si O O Si O Si Si O O O O O Si O O Si Si Si Si Si O O O O O O Si Si O O O Si Si Si Si O O O O O O Si Si O O O O O Hf O O Hf Hf O O O Hf Hf O Hf O Hf O O Hf O O O O O O O O O O Hf Hf O Hf O Hf Hf Hf O O Hf O O O O O O O O Hf O O O O O O Hf O O Hf O Hf Hf O Hf O Hf Hf Hf O O O B Mg O O O O O O O B O B Mg Mg Mg O O B", "tags": "011000001100101101111111010100100110011011101011111001101100001100000110122221121212221222111222221221211121111121112211121121211222111122212122111111111111111111", "positions_angstrom": [[5.218, 5.362, 7.78], [3.761, 7.709, 11.945], [9.401, 3.121, 8.738], [4.324, 3.213, 5.891], [1.137, 1.319, 5.707], [6.629, 0.207, 5.909], [0.399, 10.289, 7.861], [4.559, 6.758, 7.221], [3.253, 4.748, 9.344], [5.351, 1.382, 18.015], [2.836, 3.386, 5.249], [2.194, 7.564, 6.437], [0.746, 8.602, 9.984], [7.838, 1.337, 8.026], [1.915, 3.798, 8.958], [8.562, 5.408, 9.713], [4.456, 1.588, 6.02], [8.816, 9.041, 9.236], [7.415, 7.286, 10.828], [8.668, 2.117, 12.088], [5.81, 5.671, 9.281], [4.687, 9.58, 9.151], [4.162, 10.034, 10.612], [6.289, 3.326, 11.246], [0.028, 6.51, 5.288], [7.655, 9.462, 13.949], [10.154, 7.907, 7.442], [0.769, 8.575, 11.63], [5.563, 3.87, 5.015], [4.366, 4.037, 7.313], [3.344, 4.016, 10.834], [4.326, 9.26, 6.068], [7.028, 4.199, 5.717], [9.654, 4.692, 8.808], [9.833, 8.918, 12.262], [3.38, 8.829, 8.433], [7.637, 2.713, 5.925], [6.088, 8.79, 9.359], [4.68, 3.221, 11.243], [1.472, 2.885, 5.985], [1.224, 7.077, 12.097], [7.518, 9.78, 11.415], [7.505, 8.766, 10.159], [0.607, 7.782, 6.118], [2.72, 6.593, 12.541], [0.201, 0.11, 6.24], [8.562, 9.854, 12.686], [6.726, 4.877, 11.556], [3.138, 1.271, 15.329], [6.853, 2.998, 9.747], [6.387, 0.186, 16.265], [1.792, 2.91, 7.577], [9.182, 0.542, 5.928], [7.101, 5.815, 10.273], [8.208, 2.206, 9.29], [9.522, 5.233, 7.338], [2.162, 2.949, 10.367], [9.394, 3.504, 12.232], [10.381, 8.952, 8.674], [7.81, 1.194, 6.425], [5.103, 0.162, 6.461], [3.623, 8.076, 7.007], [0.711, 4.858, 9.193], [8.806, 1.473, 10.574], [5.194, 0.178, 8.069], [0.514, 9.245, 5.404], [6.644, 5.122, 7.012], [0.252, 3.848, 5.512], [9.777, 5.136, 5.751], [3.576, 9.347, 11.96], [3.008, 5.089, 11.992], [8.309, 4.967, 5.029], [0.036, 4.9, 14.775], [5.515, 8.374, 21.16], [5.516, 5.655, 20.976], [2.018, 6.91, 22.558], [2.017, 5.656, 20.976], [5.547, 4.594, 17.794], [9.12, 8.576, 18.598], [5.513, 1.654, 22.549], [7.367, 9.718, 19.036], [3.763, 0.361, 22.914], [3.113, 4.17, 18.903], [7.264, 9.492, 21.446], [0.265, 4.247, 21.464], [2.012, 3.129, 21.167], [5.589, 6.279, 18.874], [7.262, 2.802, 22.984], [9.012, 1.654, 22.552], [9.015, 3.133, 21.171], [2.834, 6.486, 14.158], [8.412, 1.973, 19.107], [0.978, 2.331, 15.45], [7.264, 8.056, 22.98], [2.008, 0.406, 20.963], [9.019, 5.66, 20.982], [9.012, 0.407, 20.963], [2.017, 8.376, 21.16], [9.693, 8.994, 16.8], [0.263, 2.801, 22.985], [5.513, 0.403, 20.962], [4.284, 9.267, 16.075], [3.765, 4.244, 21.456], [2.018, 10.459, 18.756], [0.325, 4.506, 19.506], [5.436, 9.707, 17.897], [3.766, 8.058, 22.979], [5.794, 9.617, 14.582], [6.881, 4.276, 15.961], [1.977, 5.94, 18.728], [0.161, 9.692, 19.371], [5.347, 5.578, 15.401], [5.516, 6.908, 22.559], [3.728, 6.756, 19.23], [5.631, 7.736, 17.552], [7.739, 6.904, 18.915], [7.262, 0.36, 22.919], [3.768, 5.613, 22.931], [7.395, 5.753, 14.396], [5.73, 2.598, 16.044], [0.896, 4.571, 17.194], [3.766, 9.493, 21.442], [3.791, 9.662, 19.16], [5.742, 7.634, 14.471], [7.266, 5.613, 22.936], [10.055, 2.297, 18.19], [9.016, 8.379, 21.168], [7.685, 3.876, 19.389], [9.11, 5.426, 18.821], [5.515, 3.128, 21.164], [0.273, 5.614, 22.939], [2.012, 1.654, 22.551], [8.335, 3.319, 14.94], [1.856, 5.256, 15.472], [4.178, 2.999, 17.513], [1.456, 9.784, 17.027], [0.267, 9.494, 21.444], [0.26, 0.36, 22.919], [9.018, 6.911, 22.564], [9.935, 3.4, 16.11], [7.265, 4.247, 21.461], [4.315, 9.943, 13.277], [3.763, 2.802, 22.98], [0.27, 8.057, 22.978], [0.441, 9.196, 16.194], [8.923, 4.756, 13.562], [8.548, 4.787, 17.024], [1.965, 9.6, 12.086], [7.62, 1.938, 17.346], [2.569, 6.522, 16.841], [9.109, 0.854, 12.995], [10.485, 6.966, 18.703], [7.007, 2.344, 12.298], [2.339, 2.293, 15.475], [0.862, 8.951, 14.969], [6.204, 6.363, 14.639], [2.564, 9.953, 15.224], [4.237, 7.26, 15.97], [1.326, 3.127, 18.609], [2.58, 1.739, 18.185], [3.002, 3.565, 15.835], [6.333, 1.53, 16.852]]}, "structure_after_r2SCAN": {"cell_angstrom": [10.5, 10.5, 28.0], "elements": "Si O O Si O O O O O O O O O O Si O O O O Si O Si O Si O O O Si O O Si O Si Si O O O O O Si O O Si Si Si Si Si O O O O O O Si Si O O O Si Si Si Si O O O O O O Si Si O O O O O Hf O O Hf Hf O O O Hf Hf O Hf O Hf O O Hf O O O O O O O O O O Hf Hf O Hf O Hf Hf Hf O O Hf O O O O O O O O Hf O O O O O O Hf O O Hf O Hf Hf O Hf O Hf Hf Hf O O O B Mg O O O O O O O B O B Mg Mg Mg O O B", "tags": "011000001100101101111111010100100110011011101011111001101100001100000110122221121212221222111222221221211121111121112211121121211222111122212122111111111111111111", "positions_angstrom": [[5.218, 5.362, 7.78], [3.789, 7.589, 11.952], [9.434, 3.095, 8.768], [4.324, 3.213, 5.891], [1.137, 1.319, 5.707], [6.629, 0.207, 5.909], [0.399, 10.289, 7.861], [4.559, 6.758, 7.221], [3.249, 4.708, 9.356], [5.364, 0.892, 17.894], [2.836, 3.386, 5.249], [2.194, 7.564, 6.437], [0.779, 8.558, 9.948], [7.838, 1.337, 8.026], [1.904, 3.776, 8.964], [8.558, 5.367, 9.718], [4.456, 1.588, 6.02], [8.826, 9.018, 9.248], [7.395, 7.244, 10.813], [8.653, 1.987, 12.06], [5.797, 5.635, 9.288], [4.705, 9.556, 9.141], [4.239, 9.937, 10.654], [6.296, 3.272, 11.232], [0.028, 6.51, 5.288], [7.731, 9.196, 13.902], [10.154, 7.907, 7.442], [0.812, 8.495, 11.585], [5.563, 3.87, 5.015], [4.366, 4.037, 7.313], [3.347, 3.932, 10.816], [4.326, 9.26, 6.068], [7.028, 4.199, 5.717], [9.661, 4.673, 8.804], [9.872, 8.833, 12.208], [3.38, 8.829, 8.433], [7.637, 2.713, 5.925], [6.11, 8.757, 9.297], [4.689, 3.145, 11.221], [1.472, 2.885, 5.985], [1.253, 6.992, 12.052], [7.501, 9.702, 11.415], [7.502, 8.716, 10.133], [0.607, 7.782, 6.118], [2.727, 6.483, 12.53], [0.201, 0.11, 6.24], [8.583, 9.717, 12.651], [6.719, 4.824, 11.554], [3.261, 1.094, 15.65], [6.884, 2.976, 9.744], [6.582, -0.261, 16.242], [1.792, 2.91, 7.577], [9.182, 0.542, 5.928], [7.093, 5.767, 10.27], [8.233, 2.175, 9.292], [9.522, 5.233, 7.338], [2.152, 2.888, 10.348], [9.424, 3.352, 12.172], [10.381, 8.952, 8.674], [7.81, 1.194, 6.425], [5.103, 0.162, 6.461], [3.623, 8.076, 7.007], [0.714, 4.852, 9.197], [8.788, 1.36, 10.545], [5.194, 0.178, 8.069], [0.514, 9.245, 5.404], [6.644, 5.122, 7.012], [0.252, 3.848, 5.512], [9.777, 5.136, 5.751], [3.615, 9.227, 11.974], [3.013, 4.98, 11.995], [8.309, 4.967, 5.029], [0.069, 4.621, 14.696], [5.756, 7.928, 21.135], [5.757, 5.209, 20.95], [2.259, 6.464, 22.532], [2.258, 5.21, 20.95], [5.671, 4.104, 17.694], [9.345, 8.108, 18.581], [5.754, 1.208, 22.524], [7.57, 9.258, 19.024], [4.004, -0.085, 22.888], [3.155, 3.713, 18.584], [7.505, 9.046, 21.42], [0.506, 3.801, 21.438], [2.253, 2.683, 21.142], [5.831, 5.757, 18.799], [7.502, 2.356, 22.958], [9.253, 1.208, 22.526], [9.256, 2.687, 21.145], [2.82, 6.338, 14.151], [8.578, 1.566, 19.058], [1.048, 1.982, 15.279], [7.505, 7.61, 22.954], [2.249, -0.04, 20.937], [9.26, 5.215, 20.956], [9.252, -0.039, 20.937], [2.258, 7.93, 21.134], [9.915, 8.527, 16.781], [0.503, 2.355, 22.959], [5.754, -0.042, 20.936], [4.425, 8.928, 16.1], [4.005, 3.798, 21.43], [2.236, 9.98, 18.759], [0.543, 4.037, 19.481], [5.654, 9.246, 17.896], [4.007, 7.612, 22.953], [5.884, 9.267, 14.553], [6.915, 3.885, 15.899], [2.176, 5.492, 18.705], [0.381, 9.245, 19.354], [5.37, 5.218, 15.341], [5.756, 6.462, 22.533], [3.979, 6.178, 19.213], [5.779, 7.27, 17.523], [7.964, 6.43, 18.862], [7.502, -0.086, 22.893], [4.009, 5.167, 22.905], [7.454, 5.438, 14.416], [5.852, 2.128, 15.934], [0.864, 4.258, 17.103], [4.007, 9.047, 21.416], [4.017, 9.178, 19.162], [5.807, 7.298, 14.437], [7.507, 5.167, 22.91], [10.124, 1.94, 18.022], [9.257, 7.933, 21.142], [7.887, 3.471, 19.374], [9.344, 4.952, 18.728], [5.756, 2.682, 21.139], [0.514, 5.168, 22.914], [2.252, 1.208, 22.525], [8.376, 2.966, 14.846], [1.862, 5.06, 15.422], [4.19, 2.446, 17.28], [1.668, 9.33, 17.026], [0.507, 9.049, 21.418], [0.501, -0.086, 22.894], [9.259, 6.465, 22.539], [9.988, 3.07, 15.954], [7.505, 3.801, 21.436], [4.318, 9.75, 13.36], [4.004, 2.356, 22.954], [0.511, 7.611, 22.952], [0.631, 8.842, 16.159], [8.962, 4.56, 13.522], [8.59, 4.365, 16.964], [2.011, 9.506, 12.058], [7.633, 1.521, 17.407], [2.64, 6.217, 16.849], [9.067, 0.727, 12.987], [10.679, 6.522, 18.716], [7.003, 2.27, 12.275], [2.381, 2.083, 15.416], [1.01, 8.785, 14.897], [6.245, 6.019, 14.622], [2.743, 9.718, 15.264], [4.323, 6.916, 15.983], [1.397, 2.71, 18.405], [2.652, 1.278, 18.214], [2.995, 3.363, 15.634], [6.414, 1.079, 16.805]]}, "run_times": ["melt and quench of 2 cells with the learned potential PET-MAD, 64 runs (162 atoms): 2,674 to 4,575 s each on 4 vCPUs (AMD EPYC, Intel Xeon).", "r²SCAN relaxation, 128 runs (162 atoms): 99 to 1,332 s each on 16 vCPUs (AMD EPYC, Intel Xeon).", "HSE06 single point, 4 runs (162 atoms): 365 to 832 s each on 16 vCPUs (AMD EPYC, Intel Xeon)."]}